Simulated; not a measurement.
{"formula": "Nb4C2SbAs", "space_group": "P-6m2", "property": "Mössbauer parameters", "of": {"nucleus": "121Sb"}, "method": {"name": "r²SCAN", "program": "dft", "known_error": "In our tests its isomer shifts missed 16 measured ones by 0.5 mm/s on average, and its quadrupole couplings missed 83 measured ones of various elements, three of them Sb's, by 10% in the median."}, "notes": ["The parameters are for atoms at rest. Velocities are for the γ ray of 37.13 keV. The coupling is eQVzz, for the ground level's tabulated quadrupole moment Q of −543 mb (Stone, IAEA, INDC(NDS)-0833, 2021).", "The isomer shift is against InSb, from the density at the nucleus by a straight line that is fitted to the measured shifts of 16 sites. In our tests that line put InSb itself at +0.47 mm/s, and not at zero. How well it ranks similar crystals hasn't been tested.", "Spin–orbit coupling is left out, which can move the gradients at and beside Sb. In our tests it moved some heavy elements' by next to nothing, and Bi's in Bi₂Se₃ by over half."], "structure": {"cell": {"a": 3.352, "c": 12.457}, "sites": [["Nb", "2g", 0, 0, 0.3527], ["Nb", "2h", "1/3", "2/3", 0.1742], ["C", "2i", "2/3", "1/3", 0.2606], ["Sb", "1a", 0, 0, 0], ["As", "1d", "1/3", "2/3", 0.5]], "relaxed_in": "r²SCAN", "starting_structure": "a calculated one from the Open Quantum Materials Database"}, "values": {"sites": {"Sb": {"isomer_shift_mm_per_s": 0.66, "quadrupole_coupling_mm_per_s": 7.28, "Vzz_1e21_V_per_m2": -16.6, "asymmetry": 0, "Vzz_axis": "along c"}}}, "ground_state": {"method": "r²SCAN", "program": "dft", "energy_above_hull_meV_per_atom": 35, "magnetic_order": "none"}, "notes_on_the_results": {"notes": ["By Löwdin's projections, Sb's valence shell holds 1.53 s and 3.48 p electrons, of which the p orbital along the axis of Vzz holds 1.28 electrons, and the two across it 1.10 each on average. These counts move charge from anions to cations, so they compare only between sites with like neighbours, and to about 0.03 electron. In our tests an imbalance of under 0.2 electron followed the gradient poorly. In a few test crystals an s electron was worth about −19 mm/s of shift, and a p electron +1."]}, "run_times": {"this_property": ["r²SCAN single point with electric field gradients (8 atoms, 4,032 k-points): 18 s on 16 vCPUs (AMD EPYC).", "r²SCAN single point with electric field gradients (8 atoms, 1,805 k-points): 32 s on 4 vCPUs (AMD EPYC).", "r²SCAN single point (8 atoms, 900 k-points): 29 s on 4 vCPUs (AMD EPYC).", "Together these used 8.9 vCPU-minutes."]}}